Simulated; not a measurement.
{"formula": "HgGa4As4Se", "space_group": "R3m", "property": "point defect", "of": {"defect": "Hg vacancy"}, "method": {"name": "DD-RSH-CAM supercell at one k-point, with the atoms held where r²SCAN+rVV10 left them after a search in PBEsol, and corrected for its size", "program": "VASP 6.6.1, with our DFT code for the band gap and the permittivities, and pydefect 0.10.1 for the correction"}, "notes": ["Charges from +2 to −2 were calculated, in a supercell of 70 atoms whose images lie 10.7 Å apart. There, at one mean-value k-point, away from Γ, VASP relaxed 18 defect structures with PBEsol, and then, with r²SCAN+rVV10, the best at each charge that the defect held. A relaxation stops, often at its first step in the second functional, once it is predicted to gain under 4 meV more in the first or 8 meV in the second, and that gain is counted. One that runs out of steps may have up to 50 meV left. The size correction (after Kumagai and Oba) uses a static permittivity of 14.7 to 15.8 by axis.", "At a charge of 0 or above, the vacancy's holes can bond the anions around it in many ways. So further starting structures brought those anions together, or moved one towards the empty site. The most promising new structures, if any, were also relaxed in r²SCAN+rVV10, and count where it finds them clearly lower. A still lower one isn't ruled out.", "Only the nearest neighbours are listed, so longer bonds may be left out.", "The remaining notes are on the crystal's structure and ground state.", "Without spin–orbit coupling, a narrow gap in r²SCAN+rVV10 of a compound of Sb, Te, Hg or Tl can be too wide as well as too narrow.", "With spin–orbit coupling a gap in r²SCAN+rVV10 is usually too narrow, so it needn't be nearer the real one than the gap without."], "caution": "Some of these results are doubtful; see the notes after them.", "values": {"host_band_gap_eV": 1.15}, "structure": {"cell": {"a": 4.026, "c": 50.365}, "sites": [["Hg", "3a", 0, 0, 0], ["Ga", "3a", 0, 0, 0.1949], ["Ga", "3a", 0, 0, 0.3992], ["Ga", "3a", 0, 0, 0.5925], ["Ga", "3a", 0, 0, 0.7971], ["As", "3a", 0, 0, 0.0503], ["As", "3a", 0, 0, 0.2436], ["As", "3a", 0, 0, 0.4479], ["As", "3a", 0, 0, 0.8457], ["Se", "3a", 0, 0, 0.6402]], "relaxed_in": "r²SCAN+rVV10", "starting_structure": "a calculated one, made by putting other elements into a structure from the Materials Project or the Crystallography Open Database and relaxing it with the learned potential PET-OMat"}, "ground_state": {"method": "r²SCAN+rVV10", "program": "our DFT code", "energy_above_hull_meV_per_atom": 17, "magnetic_order": "none"}, "notes_on_the_results": {"notes": ["VASP then ran DD-RSH-CAM on three of the defect's structures and on the perfect cell, with the atoms held. Those are the states that were stable in r²SCAN or might become so, and the hybrid hasn't tested any other charge. The valence-band top is the perfect cell's highest level, moved by r²SCAN's step from its k-point to the true top, and the gap of 1.2 eV is DD-RSH-CAM's by our DFT code. These values leave out spin–orbit coupling, which narrows the ground state's gap by 0.11 eV. DD-RSH-CAM's share of exact exchange falls from 100% at short range to 8% at long range, which is the inverse of the crystal's electronic permittivity, and is half way between at 0.4 Å.", "A carrier that is widely spread in r²SCAN isn't shown to be localised in the hybrid. In so small a cell its exchange with itself and the size correction then make its level too deep, so that isn't settled. In our tests such acceptors came out 0.15 to 0.35 eV deeper than measured.", "As the Fermi level rises through the gap, the defect's charge seems to go from 0 to −2. (0/−2) isn't settled, and came out 0.15 eV above the valence-band top and 1.00 eV below the conduction-band bottom. It takes more than one electron at once, but there the charge −1 lies 0.06 eV higher by a hydrogen-like estimate, so near that a negative U isn't shown. No positive state was found to be stable in the gap.", "Counting from the valence-band top, the study from r²SCAN+rVV10's energies, in HSE06's gap of 1.0 eV, has (0/−1) shallow, about 0.024 eV from the valence-band top by a hydrogen-like model; (−1/−2) shallow, about 0.095 eV from the valence-band top by a hydrogen-like model.", "At a charge of −2, its nearest As (at first 2.53 Å away) moves about 0.35 Å inwards, and its 3 nearest Se (at first 2.68 Å away) move about 0.35 Å inwards. At a charge of 0, one Se atom nearby moves 2.0 Å towards the site, and then has 1 As at 2.44 Å and 2 Hg at 2.69 to 2.77 Å.", "In DD-RSH-CAM some of the charge is in a band at a charge of −1, so that state is left out.", "These further numbers aren't settled. A state at a charge of −1 isn't counted, since some of the charge is in a band. If it is counted, then by DD-RSH-CAM's own states, at 0, −1 and −2, (−1/−2) lies 0.40 eV above the valence-band top. The energy of so spread a hole depends on the cell. At its one k-point, the perfect crystal's highest filled level lies 0.18 eV below the valence-band top, and the hole gains up to 0.13 eV by exchange with itself."], "on_the_method": {"known_error": "This sort of defect wasn't checked systematically, but donors' levels deeper than 0.1 eV were 0.4 eV from measured ones on average, and anion vacancies' 0.2 eV."}}, "run_times": {"this_property": ["Our DFT code, r²SCAN DFPT permittivity and Born charges with their ground state (10 atoms, 196 k-points, further k-points of its own for the field's response): 2.5 min on 16 vCPUs (AMD EPYC).", "Our DFT code, RPA@r²SCAN dielectric matrix at one q-point with its ground state (10 atoms, 4 k-points, 983 empty bands, 150 eV screening cutoff): 21 s on 16 vCPUs (AMD EPYC).", "Our DFT code, DD-RSH-CAM single point (10 atoms, 100 k-points): 1.9 min on 16 vCPUs (AMD EPYC).", "Our DFT code, r²SCAN single point, 2 runs (10 atoms): 11 s (49 k-points) and 15 s (196 k-points) on 4 vCPUs (AMD EPYC).", "Our DFT code, r²SCAN single point with band energies (10 atoms, 121 k-points, bands at 88 k-points): 20 s on 16 vCPUs (AMD EPYC).", "Our DFT code, r²SCAN single point with band energies (10 atoms, 121 k-points, bands at 3 k-points): 15 s on 4 vCPUs (AMD EPYC).", "Our DFT code, HSE06 single point (10 atoms, 100 k-points): 1.9 min on 16 vCPUs (AMD EPYC).", "Our DFT code, r²SCAN single point with band energies (10 atoms, 100 k-points, bands at 4 k-points): 12 s on 4 vCPUs (AMD EPYC).", "Our DFT code, r²SCAN DFPT Γ-point phonons, permittivity and Born charges with their ground state (10 atoms, 196 k-points, further k-points of its own for the field's response): 3.1 min on 16 vCPUs (AMD EPYC).", "pydefect, finite-size charge corrections, 17 runs: 2 to 3 s each on 4 vCPUs (AMD EPYC), summing to 38 s.", "Its runs, timed or not, include those on the perfect crystal, and the semilocal search for the defect's structures."]}}